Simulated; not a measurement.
{"property": "binding of a point defect to a dislocation", "host": "GaAs", "host_structure": "zinc-blende", "dislocation": "90° Shockley partial", "burgers_vector": "1/6⟨112⟩, 2.31 Å long", "line": "⟨110⟩", "glide_plane": "{111}", "core": "Ga core", "form": "glide set, with the double-period reconstruction", "defect": "P in place of Ga", "series": ["Substitutes for Ga, and its vacancy, at the 90° Shockley partial (Ga core; double period) in GaAs, by defect", "P in place of Ga at the dislocations of GaAs, by dislocation"], "definition": "The defect's energy in the perfect crystal less that at its best place found at the core, each over the same cell without it, so that a positive value means attraction. The defect is defined by the atoms added and removed, and may take any shape. The main value has the Fermi level at the middle of each method's own gap, and on each side the charge that HSE06 makes stable there, among those found. The cores' own bands keep their filling. The guest has left its site and is bonded to Ga, as when it changes places with a neighbour, both at the core and in the perfect crystal. No start had the guest and that neighbour far apart, which may be lower still.", "cell": "A periodic cell of 576 atoms, 16.0 Å long along the line, has two straight dislocations of opposite sign, joined by a ribbon of intrinsic stacking fault. Each lies 20 Å from the nearest other, and the cell was strained to cancel its mean stress, except along the line. The two cores are chemically unlike, and can carry opposite charges, which shifts each one's electrostatic potential. One dislocation takes the defect.", "method": "Plane-wave PAW DFT in our DFT code, at 0 K, with no vibrations or spin–orbit coupling. Every run has a cutoff of 330 eV (the middle of its fade, and below the program's default for many elements), with our DFT code's larger frozen core for As, and Gaussian smearing of 0.01 eV. r²SCAN relaxed the structures, at its own lattice. The values in HSE06 and a dielectric-dependent r²SCAN hybrid (8.6% exact exchange, which is 1/ε∞ in r²SCAN) are single points on those. Each supercell's energy follows our DFT code's search for lower electronic states, magnetic ones included. The reference is a perfect supercell of 576 atoms with the same length along the line. Forces are under 0.02 eV/Å, at the k-point (¼, ¼, ¼). Charged cells have Kumagai and Oba's correction, with r²SCAN's static permittivity (a mean of 13.7), and the two cells are aligned by the potential at the atoms farthest from the cores. A charge counts only where our own test finds its carriers bound to the defect, and not spread through the cell or along a core. A carrier that only a hybrid's own relaxation would trap is missed.", "search": "At the core the learned potential PET-MAD made 64 relaxations, from unlike sites and from random leaps. At each charge of the main search another learned potential relaxed 44 starts. DFT relaxed 42 structures: the lowest of those and some sites picked for their strain or bonding, and at other charges its own lowest and some with a bond opened, and some in which the guest had changed places with a neighbour, on selected bonds only. The perfect crystal was searched likewise, with 18 in DFT, some from such a change of places.", "known_errors": "This kind of calculation missed its small check against measurements. In Si, r²SCAN binds neutral O 44% and neutral B 90% more strongly than measured, and neutral Au 53% more weakly, though measurements average over sites. A weaker check of sites, mostly against images of nitride alloys, passed with 9 of 10: in eight cases in GaN, AlN and diamond (four from one experiment) r²SCAN puts the solute on the observed side of the core, as its size alone would, and in GaN it picks the dislocation that gathers more Al, but not the one that gathers more Mg. Binding energies in other hosts, and the charge levels, are unchecked. In 15 repeats, a cell with 1.8 times the atoms changed r²SCAN's binding by 0.025 eV (3%) on average, and by up to 0.08 eV (20%) for a charged dopant in GaAs. In 5, a longer line changed it by 0.016 eV (1%) on average. In 29 random cases, two searches from different seeds, one twice as wide and neither with exchanges of atoms, gave main values within 0.05 eV in 25. For a vacancy and an interstitial in SiC they differed by 0.6 and 0.7 eV (19 and 66%). In 6 cases the energy at some charge differed by over 0.1 eV, so the other charges and the levels are less sure. On 67 bindings in 14 semiconductors, r²SCAN in VASP differed by 0.024 eV (2%) on average, and at most by 0.18 eV (43%), for Cu in InP. That leaves out five in which VASP ended in another spin state, and those in which it gave no value. In 58 tests of r²SCAN, PBEsol and RPBE on small cells, these settings gave forces within 0.5% of those at 600 eV with the default cores.", "doubts": ["A charged defect's binding here includes the electrostatic potential of a charged line, which depends on the distance to the other core, and in a real crystal on its screening."], "charge": {"at_the_core": 2, "in_the_perfect_crystal": 1}, "binding_energy_eV": {"r²SCAN": 1.65, "HSE06": 1.79, "dielectric-dependent r²SCAN hybrid": 1.73}, "agreement": "All find attraction. They span 0.14 eV, or 8% of their mean size.", "by_charge": {"+3": {"r²SCAN at the core": "1 As + 3 Ga at 2.35–2.42 Å, 1.0 μB, but not stable while the clean core is neutral, so the core itself may hold these carriers", "r²SCAN in the perfect crystal": "not calculated"}, "+2": {"r²SCAN at the core": "1 As + 3 Ga at 2.35–2.42 Å, 0.0 μB", "r²SCAN in the perfect crystal": "1 As + 3 Ga at 2.40–2.45 Å, 0.0 μB", "binding_eV": {"r²SCAN": 1.97, "HSE06": 2.02}}, "+1": {"r²SCAN at the core": "1 As + 3 Ga at 2.34–2.46 Å, 1.0 μB", "r²SCAN in the perfect crystal": "3 Ga + 1 As at 2.40–2.50 Å, 1.0 μB", "binding_eV": {"r²SCAN": 1.53, "HSE06": 1.59}}, "0": {"r²SCAN at the core": "1 As + 3 Ga at 2.34–2.45 Å, 0.0 μB", "r²SCAN in the perfect crystal": "3 Ga + 1 As at 2.36–2.58 Å, 0.0 μB", "binding_eV": {"r²SCAN": 1.28, "HSE06": 1.33}}, "−1": {"r²SCAN at the core": "not calculated", "r²SCAN in the perfect crystal": "3 As at 2.41–2.43 Å, 1.0 μB, and metastable, as freeing carriers to a band gains 0.85 eV"}, "−2": {"r²SCAN at the core": "changes the other dislocation's bonds, probably by passing carriers to it", "r²SCAN in the perfect crystal": "leaves electrons in a band"}}, "charge_levels": {"about": "Transitions between the charges that count, in eV above the perfect crystal's valence edge, so with no shallow, hydrogen-like ones. HSE06 has only the charges that r²SCAN makes stable, or nearly so, in or near its gap, at the core or in the crystal. The core's are given only within the window in which the clean core stays neutral, as judged by the clean array's bands and by opening a bond to trap two carriers. Here it's narrowed by a deeper trap, which separate runs found by relaxing a guest's charged form without the guest.", "r²SCAN": {"crystal's_gap": 0.96, "in_the_perfect_crystal": {"+2/+1": 0.16, "+1/0": 0.54}, "window": [0.25, 0.82], "at_the_core": {"+2/+1": 0.6, "+1/0": 0.78}, "binding_eV_with_the_Fermi_level_at_the_window's_ends": [1.88, 1.28]}, "HSE06": {"crystal's_gap": 1.36, "in_the_perfect_crystal": {"+2/+1": 0.44, "+1/0": 0.78}, "window": [0.48, 1.19], "at_the_core": {"+2/+1": 0.88, "+1/0": 1.04}, "binding_eV_with_the_Fermi_level_at_the_window's_ends": [1.99, 1.33]}}, "by_place": {"about": "r²SCAN's binding at each unlike place that it relaxed, with the charge 0 there and in the perfect crystal. It leaves out 8 where the defect didn't hold that charge or the other dislocation changed, which may be lower. In the crystal the guest has changed places with a neighbour, so a place where it has kept its site is omitted, unless that is the best. Where the guest has left its site, x and y are its own, and the volume is that site's.", "columns": ["x from the core's middle (Å)", "y", "the clean site's volume (% over the crystal's)", "nearest atoms", "binding (eV)"], "rows": [[-4.2, -0.3, 2.7, "1 As + 3 Ga at 2.34–2.45 Å", 1.28], [4.1, -0.4, 3.8, "3 Ga at 2.29–2.34 Å", 1.19]]}, "structures_in_r²SCAN": {"about": "Of the main states. Atoms are given in Å from the guest, with z along the line, and at the core y normal to {111}. The crystal's nearest neighbours are 2.45 Å apart. A Löwdin charge depends on its basis, and suits only a comparison of the two places.", "clean_core": {"period_ang": 8.02, "in_8.02_ang_of_line": {"rings_of_3_4_5_or_7_atoms": {"5": 4, "7": 8}, "atoms_without_their_four_usual_neighbours": {"Ga bonded to 3 As and 1 Ga": 4}}, "shortest_and_longest_bonds_ang": {"Ga–As": [2.4, 2.6], "Ga–Ga": [2.47, 2.47]}, "least_and_greatest_bond_angle_deg": [92, 136]}, "at_the_core": {"ang_from_the_core's_middle": 4.5, "side": "the extra half-plane's (compressed)", "clean_site's_Voronoi_volume_percent_over_the_crystal's": 3.8, "clean_site's_neighbours": {"As": 3, "Ga": 1}, "electron's_potential_energy_at_the_clean_site_over_the_far_atoms'_eV": 0.72, "nearest_atoms": "1 As + 3 Ga at 2.35–2.42 Å", "ang_off_its_site": 2.41, "host_atoms_that_moved_over_0.3_bonds": 1, "Lowdin_charge_e": 0.0, "moment_added_to_the_cell_muB": 0.0, "charge_correction_eV": 0.2, "shape": "The guest has left its site and is bonded to Ga, as when it changes places with a neighbour. The clean site is the one that it has left.", "atoms": ["P 0.00 0.00 0.00", "As -0.46 -2.30 0.16", "Ga 2.26 0.75 0.00", "Ga -1.10 0.81 1.96", "Ga -1.12 0.72 -2.02", "As 0.67 -3.30 -1.87", "As -3.40 0.04 1.90", "As -1.09 3.17 -2.00", "As 3.35 -0.08 -2.01", "As 3.36 -0.07 2.01", "As 2.33 3.19 0.01", "As -1.08 3.24 1.99", "As 0.83 -3.32 2.00", "As -0.06 -0.07 3.97", "As -3.42 -0.04 -2.10", "As -0.07 -0.08 -4.05", "Ga -3.08 -2.33 1.55"]}, "in_the_perfect_crystal": {"nearest_atoms": "3 Ga + 1 As at 2.40–2.50 Å", "ang_off_its_site": 2.56, "host_atoms_that_moved_over_0.3_bonds": 1, "Lowdin_charge_e": -0.03, "moment_added_to_the_cell_muB": 1.0, "guest's_Hirshfeld_moment_muB": 0.17, "charge_correction_eV": 0.05, "shape": "The guest has left its site and is bonded to Ga, as when it changes places with a neighbour.", "atoms": ["P 0.00 0.00 0.00", "Ga -1.14 0.71 -1.98", "Ga 2.29 0.71 0.00", "Ga -1.14 0.71 1.98", "As 0.00 -2.50 0.00", "As -1.15 3.17 -2.00", "As -1.15 3.17 2.00", "As 2.31 3.17 0.00", "As -3.46 -0.10 -2.00", "As -3.46 -0.10 2.00", "As 3.46 -0.10 -2.00", "As 0.00 -0.10 -4.00", "As 3.46 -0.10 2.00", "As 0.00 -0.10 4.00", "As -2.38 -3.41 0.00", "As 1.19 -3.41 -2.07", "As 1.20 -3.41 2.07"]}}, "run_times": ["r²SCAN relaxation of the host alone in the dipole's cell, with a search for lower electronic states, in our DFT code (576 atoms): 49 s on one H100.", "a search of a defect's sites and shapes, with the learned potential PET-MAD, 2 runs (576 atoms): 173 to 270 s each on 16 vCPUs (AMD EPYC).", "r²SCAN relaxation of the defect in the dipole's cell, with a search for lower electronic states, in our DFT code, 42 runs (576 atoms): 48 to 156 s each on one H100.", "relaxations with a learned potential, and not DFT, 10 runs (576 atoms): 2 to 12 s each on one shared H100.", "r²SCAN relaxation of the host after the guest has left, in the dipole's cell, with a search for lower electronic states, in our DFT code, 4 runs (576 atoms): 50 to 54 s each on one H100.", "HSE06 single point of the defect in the dipole's cell, with a search for lower electronic states, in our DFT code, 4 runs (576 atoms): 103 to 138 s each on one H100.", "HSE06 single point of the host alone in the dipole's cell, with a search for lower electronic states, in our DFT code (576 atoms): 87 s on one H200.", "r²SCAN relaxation of carriers that the clean core traps, in the dipole's cell, with a search for lower electronic states, in our DFT code, 2 runs (576 atoms): 49 to 93 s each on one H200.", "HSE06 single point of carriers that the clean core traps, in the dipole's cell, with a search for lower electronic states, in our DFT code (576 atoms): 87 s on one H200.", "dielectric-dependent r²SCAN hybrid single point of the defect in the dipole's cell, with a search for lower electronic states, in our DFT code (576 atoms): 128 s on one H100.", "dielectric-dependent r²SCAN hybrid single point of the host alone in the dipole's cell, with a search for lower electronic states, in our DFT code (576 atoms): 120 s on one H200.", "r²SCAN relaxation of the host alone in the perfect supercell, with a search for lower electronic states, in our DFT code (576 atoms): 41 s on one H100.", "r²SCAN relaxation of the defect in the perfect supercell, with a search for lower electronic states, in our DFT code, 18 runs (576 atoms): 46 to 202 s each on one H100.", "HSE06 single point of the defect in the perfect supercell, with a search for lower electronic states, in our DFT code, 3 runs (576 atoms): 94 to 111 s each on one H100.", "HSE06 single point of the host alone in the perfect supercell, with a search for lower electronic states, in our DFT code (576 atoms): 87 s on one H200.", "dielectric-dependent r²SCAN hybrid single point of the defect in the perfect supercell, with a search for lower electronic states, in our DFT code (576 atoms): 132 s on one H100.", "dielectric-dependent r²SCAN hybrid single point of the host alone in the perfect supercell, with a search for lower electronic states, in our DFT code (576 atoms): 114 s on one H200."]}